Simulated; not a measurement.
{"formula": "NdB3O6", "space_group": "C2/c", "property": "electric field gradients and quadrupole couplings", "method": {"name": "r²SCAN", "program": "our DFT code", "known_error": "In our tests on 74 crystals, 83 quadrupole couplings of various elements lay typically 10% from the measured ones, and within 25% four times in five, though small ones can be far off."}, "notes": ["The gradients are for atoms at rest. Vzz is the tensor's principal value of largest size. A coupling is the size of eQVzz/h, for the isotope's tabulated quadrupole moment Q (Stone, IAEA, INDC(NDS)-0833, 2021). A site's number counts its element's sites in the structure's order.", "Any hyperfine field from the 4f moments of Nd is left out.", "The remaining notes are on the crystal's structure and ground state.", "A real form can lie above another if it is made at high pressure or temperature. DFT can also misrank two forms, as r²SCAN puts rutile above anatase, and hcp Co above bcc.", "Nd is calculated as trivalent, with its 4f electrons held in the core, so their moment and levels are left out. Its PAW file is pslibrary's, regenerated with an added f projector that was set by agreement with VASP.", "The gap in r²SCAN is usually too narrow, but the 4f levels that are left out, above all Pr's and Tb's, can really lie inside a wide gap, and make the real one narrower still."], "caution": "Some of these results are doubtful; see the notes after them.", "values": {"sites": {"Nd": {"Vzz_1e21_V_per_m2": null}, "B1": {"Vzz_1e21_V_per_m2": -0.168, "asymmetry": 0.99, "isotope": "11B", "quadrupole_coupling_size_MHz": 0.165, "highest_NQR_line_MHz": 0.095}, "B2": {"Vzz_1e21_V_per_m2": 2.78, "asymmetry": 0.43, "Vzz_axis": "at 87° to its shortest bond (to O)", "isotope": "11B", "quadrupole_coupling_size_MHz": 2.73, "highest_NQR_line_MHz": 1.41}, "O1": {"Vzz_1e21_V_per_m2": 9.76, "asymmetry": 0.96, "isotope": "17O", "quadrupole_coupling_size_MHz": 6.04, "highest_NQR_line_MHz": 1.61}, "O2": {"Vzz_1e21_V_per_m2": 8.56, "asymmetry": 0.92, "isotope": "17O", "quadrupole_coupling_size_MHz": 5.3, "highest_NQR_line_MHz": 1.42}, "O3": {"Vzz_1e21_V_per_m2": -5.56, "asymmetry": 0.5, "isotope": "17O", "quadrupole_coupling_size_MHz": 3.44, "highest_NQR_line_MHz": 0.989}}}, "structure": {"cell": {"a": 9.8, "b": 8.102, "c": 6.37, "beta": 126.56}, "sites": [["Nd", "4e", 0, 0.1984, 0.25], ["B", "4e", 0, 0.7791, 0.25], ["B", "8f", 0.2254, 0.433, 0.0839], ["O", "8f", 0.1022, 0.3123, 0.9926], ["O", "8f", 0.1056, 0.1118, 0.712], ["O", "8f", 0.2006, 0.4121, 0.5009]], "relaxed_in": "r²SCAN", "starting_structure": "a measured one from the Crystallography Open Database"}, "ground_state": {"method": "r²SCAN", "program": "our DFT code", "energy_above_hull_meV_per_atom": 11, "magnetic_order_without_4f_moments": "none"}, "notes_on_the_results": {"notes": ["In 10²¹ V/m², Vzz comes out as −11.3 (asymmetry 0.45) at Nd. That isn't given as a value, since the 4f electrons are frozen as a round shell, which leaves out their own gradient.", "By Löwdin's projections, B1's p orbital along the axis of Vzz holds 0.59 electrons, and the two across it 0.58 each on average; B2's p orbital along the axis of Vzz holds 0.48 electrons, and the two across it 0.63 each on average. These counts move charge from anions to cations, so they compare only between sites with like neighbours, and to about 0.03 electron. In our tests an imbalance of under 0.2 electron followed the gradient poorly.", "Where the asymmetry is near 1, Vzz's sign and axis say little.", "The remaining notes are on the crystal's structure and ground state.", "The crystal lies 11 meV per atom above another structure of this formula, one from the Materials Project in space group Pnma."]}, "run_times": {"this_property": ["Our DFT code, r²SCAN single point with electric field gradients (20 atoms, 6×6×6 k-mesh): 8 s on 16 vCPUs (AMD EPYC).", "Our DFT code, r²SCAN single point (20 atoms, 6×6×6 k-mesh): 11 s on 16 vCPUs (AMD EPYC).", "Together these used 5.1 vCPU-minutes."]}}